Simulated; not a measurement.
{"subject": "Diffusion of one Al adatom on Al(110)", "series": ["Adatoms on Al(110), in which the adatom changes", "Al adatoms on metals' fcc (110) faces, in which the substrate's metal changes", "Metals' own adatoms on metals' fcc (110) faces, in which the metal changes"], "substrate": "The cell has Al₈₄ and one adatom, in 11.28 × 11.97 Å at 90°, and is 24.0 Å high. It was cut from the fcc crystal (a = 3.990 Å in r²SCAN+rVV10), with close-packed rows along x, and its lowest 36 atoms are held. The clean slab was relaxed in each semilocal method, also from one random shake, which found nothing lower by over 0.02 eV. No other reconstruction was tried, whatever the real face does.", "method": {"r²SCAN+rVV10": "Plane-wave PAW in the DFT code, with a cutoff of 450 eV (the middle of a smooth one), 3 × 3 k-points centred on Γ, Gaussian smearing of 0.15 eV extrapolated to zero, and a dipole correction. Sites and saddles were run without spin, unless a test of each found a lower magnetic state. Each site and saddle is converged to 0.03 eV/Å on DFT's own forces, and each saddle's DFT curvature along its path is negative or nearly zero, unless a doubt says otherwise. Forces had an SCF tolerance of 1e-6 eV an atom, which is looser than the default. Each energy had the default, and the program's search for lower electronic states.", "PBEsol": "Converged in the same way at its own lattice constant (+0.6%), with a cutoff of 420 eV. Its points began at r²SCAN+rVV10's, and it had no search of its own for other sites or paths.", "RPBE": "Converged in the same way at its own lattice constant (+1.9%), with a cutoff of 420 eV. Its points began at r²SCAN+rVV10's, and it had no search of its own for other sites or paths.", "search": "The learned potential PET-MAD-S v1.6.0, corrected to this case's 19 r²SCAN+rVV10 points, proposed the structures. From 7 unlike places it found 1 site and traced 2 paths between sites, and 2 exchanges with one surface atom, of which DFT followed the lowest if it came within about 0.6 eV of the hops. Every energy here is DFT's, but which sites a saddle joins, and the stability of each point in other directions, rest on that corrected potential.", "left_out": "The energies have no zero-point or thermal part, and no spin–orbit coupling. The cell is neutral, and the surface has no defects but those named."}, "known_errors": ["Against 87 measured barriers on flat faces, mostly of metals, r²SCAN+rVV10's median error is 26% (0.08 eV), more often too high than too low, which misses our mark of 20%. Between cases that share an adatom or a substrate and differ by over 0.1 eV, it has the right order in 169 of 186 pairs, with a mean error of 47% of the mean difference. The measurements have errors too, and those of different laboratories sometimes differ severalfold. On the 67 that all three have, the median errors are 25% in r²SCAN+rVV10, 26% in PBEsol and 19% in RPBE.", "Against 26 measured adsorption energies of metal atoms, nearly all on metals, r²SCAN+rVV10's median error is 26% (0.53 eV; always guessing the measured median gives 15%), and it binds too strongly in 21. That misses our mark of 10%.", "A harder search from other starts, begun on another potential, was made for 24 random cases of this sort. It changed none of 31 barriers by over 0.03 eV, and 2 more had a value in only one of the searches. Rearranged structures are only met by chance, and it met one over 0.1 eV below the usual search's lowest in 1 of those cases. In one its lowest site was 1.6 eV (20%) higher.", "In 15 random cases on flat metals, two more layers with a finer k-mesh and more vacuum changed barriers by a mean of 0.01 eV (2% of their mean size) and at most 0.03 eV, and adsorption energies by a mean of 0.04 eV (1% or less of their mean size) and at most 0.14 eV. In 1 case the larger cell gave no barrier. In one more the two cells' lowest sites were unlike structures, 2.8 eV apart.", "In 11 random cases on flat metals, a wider cell changed barriers by a mean of 0.01 eV (3% of their mean size) and at most 0.07 eV, and adsorption energies by a mean of 0.04 eV (1% of their mean size) and at most 0.11 eV. In one more the two cells' lowest sites were unlike structures, 1.1 eV apart."], "meanings": "An adsorption energy is from the clean slab and the free atom, and is negative where the atom binds. A barrier for hopping is the highest saddle on the lowest route that was found from the adatom's lowest site to a copy of it, less that site's energy. A structure counts as rearranged, and not as a site, if an atom of the slab has left its place, or if the adatom lies over 2 Å below where it would touch the slab from above (by covalent radii). In an exchange the adatom takes a surface atom's place, and that atom becomes the adatom. Its barrier also counts from the lowest site.", "energies_eV": {"barrier for hopping, in the easiest direction": {"r²SCAN+rVV10": 0.615, "PBEsol": 0.557, "RPBE": 0.554}, "barrier for hopping, in any other direction": {"r²SCAN+rVV10": 0.988, "PBEsol": 0.943, "RPBE": 0.799}, "barrier for exchange with a surface atom": {"r²SCAN+rVV10": 0.651, "PBEsol": 0.544, "RPBE": 0.529}, "adsorption energy": {"r²SCAN+rVV10": -3.742, "PBEsol": -3.8, "RPBE": -3.22}}, "agreement_between_methods": ["The barrier for hopping spans 0.061 eV among these 3 methods, or 11% of their mean size.", "The adsorption energy spans 0.580 eV among these 3 methods, or 16% of their mean size.", "Of the easiest hop and exchange, the easiest hop is lower in r²SCAN+rVV10, while exchange is lower in RPBE, while the two lie within 0.02 eV in PBEsol.", "They agree on the sign of each energy that more than one of them gives."], "rates_per_second": {"about": "At 25, 100, 250 and 400 °C, for crossing one copy of that saddle from the site that its barrier counts from, by transition-state theory with no tunnelling or recrossing. Every method takes r²SCAN+rVV10's prefactors, which treat the adatom alone, on a held slab, as a quantum harmonic oscillator. The prefactors haven't been checked against measurements, and an error of 0.1 eV in a barrier changes a rate 49-fold at 25 °C and 5.6-fold at 400 °C.", "hopping, in the easiest direction": {"prefactor": "4.7e12, 4.6e12, 4.6e12, 4.6e12 (from vibrations of 5.2, 6.2 and 6.3 THz at the site, and 5.5 and 7.9 THz across the saddle)", "r²SCAN+rVV10": "1.9e2, 2.3e4, 5.5e6, 1.1e8", "PBEsol": "1.8e3, 1.4e5, 2.0e7, 3.1e8", "RPBE": "2.0e3, 1.5e5, 2.1e7, 3.3e8", "fastest_over_slowest": "11, 6.7, 3.9, 2.9"}, "hopping, in any other direction": {"prefactor": "4.3e12, 4.2e12, 4.2e12, 4.2e12 (from vibrations of 5.2, 6.2 and 6.3 THz at the site, and 6.5 and 7.4 THz across the saddle)", "r²SCAN+rVV10": "8.5e-5, 1.9e-1, 1.3e3, 1.7e5", "PBEsol": "4.9e-4, 7.8e-1, 3.5e3, 3.7e5", "RPBE": "1.3e-1, 6.9e1, 8.5e4, 4.4e6", "fastest_over_slowest": "1.6e3, 3.6e2, 66, 26"}, "exchange with a surface atom": {"prefactor": "4.7e12, 4.6e12, 4.6e12, 4.6e12 (assumed to be that for hopping in the easiest direction, so these rates may be tenfold off or more)", "r²SCAN+rVV10": "4.6e1, 7.5e3, 2.5e6, 6.2e7", "PBEsol": "3.0e3, 2.1e5, 2.7e7, 3.9e8", "RPBE": "5.3e3, 3.3e5, 3.7e7, 5.1e8", "fastest_over_slowest": "1.2e2, 44, 15, 8.2"}}, "routes_in_r²SCAN+rVV10": {"barrier for hopping, in the easiest direction": "The route runs along the close-packed rows. On the corrected potential the route has 1 move, of 2.8 Å, and advances by (2.8, 0.0) Å.", "barrier for hopping, in any other direction": "The route runs across the close-packed rows. On the corrected potential the route has 1 move, of 4.0 Å, and advances by (0.0, -4.0) Å.", "barrier for exchange with a surface atom": "On the corrected potential the Al atom that is pushed out ends 4.9 Å from where the adatom was, across the close-packed rows."}, "sites_and_saddles_in_r²SCAN+rVV10": {"lowest site": {"place": "a hollow of the trough", "nearest_neighbours_A": "4 Al at 2.71, 1 Al at 2.76", "height_over_the_clean_slab's_outermost_atom_A": 1.4, "most_displaced_atom_of_the_slab": "Al, by 0.17 Å", "adatom's_Bader_charge_e": 0.0, "adatom's_Hirshfeld_moment_muB": 0.0, "change_in_the_work_function_eV": 0.15, "atoms_around_the_adatom_A": "Al 0.00 0.00 0.00; Al 1.46 -1.88 -1.29; Al -1.46 1.88 -1.29; Al -1.46 -1.88 -1.29; Al 1.46 1.88 -1.29; Al 0.00 0.00 -2.76; Al 2.86 0.00 -2.77; Al -2.86 0.00 -2.77"}, "saddle of the hop in the easiest direction": {"energy_over_the_lowest_site_eV": 0.615, "place": "a long bridge, in the trough", "nearest_neighbours_A": "2 Al at 2.55, 2 Al at 2.98", "height_over_the_clean_slab's_outermost_atom_A": 1.45, "most_displaced_atom_of_the_slab": "Al, by 0.18 Å", "adatom's_Hirshfeld_moment_muB": 0.0, "change_in_the_work_function_eV": 0.11, "adatom's_rough_share_of_the_motion_along_the_path": 0.91, "atoms_around_the_adatom_A": "Al 0.00 0.00 0.00; Al 0.00 2.16 -1.37; Al 0.00 -2.16 -1.37; Al -1.38 0.00 -2.64; Al 1.38 0.00 -2.64; Al -2.85 2.00 -1.42; Al -2.84 -2.00 -1.42; Al 2.85 2.00 -1.42; Al 2.85 -2.00 -1.42"}, "saddle of the hop in another direction": {"energy_over_the_lowest_site_eV": 0.988, "place": "a short bridge, on a row", "nearest_neighbours_A": "2 Al at 2.53", "height_over_the_clean_slab's_outermost_atom_A": 1.94, "most_displaced_atom_of_the_slab": "Al, by 0.35 Å", "adatom's_Hirshfeld_moment_muB": 0.0, "change_in_the_work_function_eV": 0.1, "adatom's_rough_share_of_the_motion_along_the_path": 0.96, "atoms_around_the_adatom_A": "Al 0.00 0.00 0.00; Al -1.74 0.00 -1.83; Al 1.74 0.00 -1.83; Al 0.00 -1.84 -3.00; Al 0.00 1.84 -3.00; Al 1.42 3.96 -1.92; Al -1.42 3.96 -1.92; Al 1.42 -3.96 -1.92; Al -1.42 -3.96 -1.92"}, "saddle of the exchange": {"energy_over_the_lowest_site_eV": 0.651, "nearest_neighbours_A": "1 Al at 2.65, 1 Al at 2.67, 1 Al at 2.73, 1 Al at 2.75, 1 Al at 2.89", "height_over_the_clean_slab's_outermost_atom_A": 0.89, "most_displaced_atom_of_the_slab": "Al, by 1.60 Å, with its neighbours 1 Al at 2.65, 1 Al at 2.67, 1 Al at 2.73, 1 Al at 2.76, 1 Al at 2.89 Å", "adatom's_Bader_charge_e": 0.04, "adatom's_Hirshfeld_moment_muB": 0.0, "change_in_the_work_function_eV": 0.11, "adatom's_rough_share_of_the_motion_along_the_path": 0.46, "atoms_around_the_adatom_A": "Al 0.00 0.00 0.00; Al -1.01 -2.44 0.00; Al 0.98 0.78 -2.35; Al 2.36 -1.08 -0.84; Al -0.46 2.61 -0.75; Al -1.87 0.65 -2.10; Al 2.37 2.70 -0.89; Al -3.37 -1.36 -0.84; Al 0.86 -3.09 -2.10; Al -0.50 -1.22 -3.68"}}, "clean_surface": {"work_function_eV": {"r²SCAN+rVV10": 4.03, "PBEsol": 4.01, "RPBE": 3.91}}, "free_atom": {"moment_muB": {"r²SCAN+rVV10": 1.0, "PBEsol": 1.0, "RPBE": 1.0}}, "run_times": ["r²SCAN+rVV10 relaxation of a bulk metal in the DFT code (1 atoms): 7 s on 8 vCPUs (AMD EPYC).", "r²SCAN+rVV10 relaxation of a clean slab (84 atoms): 137 s on 16 vCPUs (AMD EPYC).", "search for sites and paths on the learned potential PET-MAD-S v1.6.0 (85 atoms): 213 s on 8 vCPUs (AMD EPYC).", "r²SCAN+rVV10 single points that steer the search in the DFT code, 3 runs (85 atoms): 21 to 48 s each on 16 vCPUs (AMD EPYC).", "search for sites and paths on the learned potential PET-MAD-S v1.6.0, corrected to the DFT points so far, 5 runs (85 atoms): 150 to 332 s each on 8 vCPUs (AMD EPYC, Intel Xeon).", "r²SCAN+rVV10 points that settle a minimum, and its search for lower states, in the DFT code (85 atoms): 124 s on 16 vCPUs (AMD EPYC).", "r²SCAN+rVV10 points that settle a saddle, and its search for lower states, in the DFT code, 3 runs (85 atoms): 136 to 141 s each on 16 vCPUs (AMD EPYC).", "r²SCAN+rVV10 single point of a clean slab, with the search for lower states, in the DFT code (84 atoms): 140 s on 16 vCPUs (AMD EPYC).", "r²SCAN+rVV10 states of a free atom in the DFT code (1 atoms): 222 s on 8 vCPUs (AMD EPYC).", "r²SCAN+rVV10 single points for the adatom's vibrations in the DFT code, 3 runs (85 atoms): 66 to 72 s each on 16 vCPUs (AMD EPYC).", "PBEsol relaxation of a bulk metal in the DFT code (1 atoms): 5 s on 8 vCPUs (AMD EPYC).", "PBEsol relaxation of a clean slab, 2 runs (84 atoms): 12 to 55 s each on 16 vCPUs (AMD EPYC).", "PBEsol single point of a clean slab, with the search for lower states, in the DFT code (84 atoms): 99 s on 16 vCPUs (AMD EPYC).", "PBEsol states of a free atom in the DFT code (1 atoms): 65 s on 8 vCPUs (AMD EPYC).", "PBEsol points that settle a minimum, and its search for lower states, in the DFT code (85 atoms): 64 s on 16 vCPUs (AMD EPYC).", "PBEsol points that settle a saddle, and its search for lower states, in the DFT code, 3 runs (85 atoms): 68 to 93 s each on 16 vCPUs (AMD EPYC).", "RPBE relaxation of a bulk metal in the DFT code (1 atoms): 6 s on 8 vCPUs (AMD EPYC).", "RPBE relaxation of a clean slab, 2 runs (84 atoms): 13 to 66 s each on 16 vCPUs (AMD EPYC).", "RPBE single point of a clean slab, with the search for lower states, in the DFT code (84 atoms): 122 s on 16 vCPUs (AMD EPYC).", "RPBE states of a free atom in the DFT code (1 atoms): 41 s on 8 vCPUs (AMD EPYC).", "RPBE points that settle a minimum, and its search for lower states, in the DFT code (85 atoms): 86 s on 16 vCPUs (AMD EPYC).", "RPBE points that settle a saddle, and its search for lower states, in the DFT code, 3 runs (85 atoms): 78 to 121 s each on 16 vCPUs (AMD EPYC)."]}